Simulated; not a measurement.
{"formula": "Li4Si2H", "space_group": "Cmmm", "property": "surface energy and work function", "of": {"face": "(0 2 1)", "terminations": ["Li, with Li at 0.55 Å and Si at 1.26 Å beneath it as cut", "Li, with Si at 0.71 Å beneath it as cut"]}, "method": {"name": "r²SCAN on a slab", "program": "dft", "known_error": "In our r²SCAN tests, work functions were 0.2 eV too low on average and up to 0.7 (37 faces of 16 crystals), and five elements' mean surface energies within 21% of measurement; compounds' are untested."}, "notes": ["The surface stress is rough: in our test on one face of a metal, it went from 0.8 to 1.9 N/m with the mesh and the thickness.", "The cut breaks 29.8 Li–Si (2.68 to 2.88 Å) and 3.7 Li–H (2.06 Å) bonds per nm², besides 7.4 Li–Si (3.01 Å) contacts, for the two new faces together.", "The slab's two sides differ, so its energy and stress are their means, and any pair of numbers is in the order of the terminations.", "The slab is bare and stoichiometric. A learned potential (PET-OMat) chose its cut and starting positions, from which r²SCAN relaxed it, with its middle held. A reconstruction may have been missed, and no other thickness was tried."], "caution": "Some of these results are doubtful; see the notes after them.", "structure": {"cell": {"a": 3.746, "b": 11.752, "c": 4.124}, "sites": [["Li", "2a", 0, 0, 0], ["Li", "2c", 0.5, 0, 0.5], ["Li", "4i", 0, 0.3317, 0], ["Si", "4j", 0, 0.1865, 0.5], ["H", "2b", 0.5, 0, 0]], "relaxed_in": "r²SCAN", "starting_structure": "a calculated one from the Open Quantum Materials Database", "slab": {"atoms": 28, "thickness_A": 13.5, "surface_cell": {"a": 3.75, "b": 7.42, "gamma": 104.6}}}, "values": {"mean_surface_energy_J_per_m2": 0.75, "work_function_eV": [2.45, 3.11], "mean_tensile_surface_stress_averaged_over_directions_N_per_m": 0.1, "outer_atoms_move_out_from_slab_middle_A": [{"Li": -0.14}, {"Li": -0.14}]}, "ground_state": {"method": "r²SCAN", "program": "dft", "energy_above_hull_meV_per_atom": 0, "magnetic_order": "none"}, "notes_on_the_results": {"notes": ["The final run, on a finer mesh than the relaxation's, leaves forces of up to 0.09 eV/Å, so the moves are rough.", "Another cut of this face gives 0.71 J/m²."]}, "run_times": {"this_property": ["The learned potential PET-OMat, first guess at the structure, which DFT may not use (7 atoms): 6 s on 4 vCPUs (AMD EPYC).", "The learned potential PET-OMat, screening and relaxations of candidate slabs, 3 runs (at most 112 atoms): from 52 s (1 face) to 9.7 min (14 faces) on 16 vCPUs (AMD EPYC), summing to 11 min.", "r²SCAN relaxation in a fixed cell, 5 runs (cell with vacuum): from 20 s (21 atoms, 90 k-points, 6 steps) to 39 s (56 atoms, 25 k-points, 7 steps) on 16 vCPUs (AMD EPYC), summing to 2.3 min.", "r²SCAN single point, 10 runs: from 12 s (7 atoms, 2,400 k-points) to 59 s (56 atoms, 64 k-points, cell with vacuum) on 16 vCPUs (AMD EPYC), summing to 4.1 min.", "Together these used 4.8 vCPU-hours.", "These runs were for 5 cuts of its faces together."]}}